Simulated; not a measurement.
{"series": "Core levels of the products of the adsorption of fluorinating gases on hydroxylated wurtzite ZnO(0001), with 5.6 bridging OH per nm²", "what_changes": "the gas", "about": "These values are gathered from the members' own records, and the series may have further members that aren't given here. A pair of members is compared in the methods that have both. The methods disagree on it if two put it in opposite orders, each by more than any stated margin, and it's otherwise too close to tell if one is within that margin. Signs are counted likewise. A percentage is null where the mean size is within the margin. Agreement between methods doesn't show that they're right.", "quantities": [{"quantity": "F 1s binding energy from the clean face's vacuum level, in eV", "methods_and_checks": ["Plane-wave PAW DFT in VASP 6.6.1, as the difference of total energies with and without a core hole, corrected on a surface for the hole's periodic images. Each functional takes the same structure, which r²SCAN+rVV10 in our DFT code relaxed, mostly from a learned potential's proposal. Each element's binding energies are tied to one measured line, so the functionals' agreement on their size shows little, and it's their changes between members that test them. The runs have a frozen core, and on our test molecules r²SCAN's 2p shifts of Al, Si, P and S were on average 6 to 7% larger than all-electron PySCF's, by up to 0.6 eV, and some metals' were off by as large a share or more. A small shift whose initial- and final-state parts nearly cancel can be off by a larger one. A member with unlike atoms of an element gives the sort that its note names. Unless the quantity names an element, that atom can be of another element from one member to the next, as the one that binds comes first. Outside metals each face has its own zero, its vacuum level, so a change of binding energy between faces includes that of their potentials, and spectra wouldn't show it as it stands. Members can differ in their site and coverage, and their own records have the known errors."], "members": [{"member": "HF", "note": "1s of F, bonded to Zn of the surface; its own record has a doubt; its sort is unchecked against measurements", "r²SCAN": 686.86, "HSE06": 686.73, "PBEsol": 686.95}, {"member": "NF3", "note": "1s of F, bonded to 2 Zn of the surface; its own record has a doubt; its sort is unchecked against measurements", "r²SCAN": 686.62, "HSE06": 686.43, "PBEsol": 686.67}, {"member": "ClF3", "note": "1s of F, bonded to Zn of the surface; its own record has a doubt; its sort is unchecked against measurements", "r²SCAN": 686.74, "HSE06": 686.59, "PBEsol": 686.77}], "agreement": {"margin": 0.1, "all methods": {"on_each_member's_sign": {"agree": 3, "disagree": 0}, "on_each_pair's_order": {"agree": 2, "disagree": 0, "too_close_to_tell": 1}}, "HSE06 against r²SCAN": {"on_each_member's_sign": {"agree": 3, "disagree": 0}, "on_each_pair's_order": {"agree": 3, "disagree": 0}, "mean_difference": -0.157, "mean_absolute_difference_as_percent_of_the_mean_size": 0.0, "mean_absolute_difference_in_changes_between_members_as_percent_of_their_mean_size": 25.0}, "PBEsol against r²SCAN": {"on_each_member's_sign": {"agree": 3, "disagree": 0}, "on_each_pair's_order": {"agree": 2, "disagree": 0, "too_close_to_tell": 1}, "mean_difference": 0.0567, "mean_absolute_difference_as_percent_of_the_mean_size": 0.0, "mean_absolute_difference_in_changes_between_members_as_percent_of_their_mean_size": 25.0}}}, {"quantity": "shift of the named atom's line from the free molecule's, in eV", "methods_and_checks": ["Plane-wave PAW DFT in VASP 6.6.1, as the difference of total energies with and without a core hole, corrected on a surface for the hole's periodic images. Each functional takes the same structure, which r²SCAN+rVV10 in our DFT code relaxed, mostly from a learned potential's proposal. Each element's binding energies are tied to one measured line, so the functionals' agreement on their size shows little, and it's their changes between members that test them. The runs have a frozen core, and on our test molecules r²SCAN's 2p shifts of Al, Si, P and S were on average 6 to 7% larger than all-electron PySCF's, by up to 0.6 eV, and some metals' were off by as large a share or more. A small shift whose initial- and final-state parts nearly cancel can be off by a larger one. A member with unlike atoms of an element gives the sort that its note names. Unless the quantity names an element, that atom can be of another element from one member to the next, as the one that binds comes first. Outside metals each face has its own zero, its vacuum level, so a change of binding energy between faces includes that of their potentials, and spectra wouldn't show it as it stands. Members can differ in their site and coverage, and their own records have the known errors."], "members": [{"member": "HF", "note": "1s of F, bonded to Zn of the surface; counted from free HF's F bonded to H; its own record has a doubt; its sort is unchecked against measurements", "r²SCAN": -7.45, "HSE06": -7.58, "PBEsol": -7.36}, {"member": "NF3", "note": "1s of F, bonded to 2 Zn of the surface; counted from free NF3's F bonded to N; its own record has a doubt; its sort is unchecked against measurements", "r²SCAN": -8.17, "HSE06": -8.42, "PBEsol": -8.1}, {"member": "ClF3", "note": "2p3/2 of Cl in ClF2, bonded to 2 F, and to O of the surface; counted from free ClF3's Cl bonded to 3 F; its own record has a doubt; its sort is unchecked against measurements. Its energy was slow to settle, probably as electrons drifted into a level that the hole pulls down, so every functional's value may include some or all of that transfer. Its values, but for PBEsol's, are from a second start, which stops sooner, with less transfer of electrons, and where a transfer is real the first may be the better.", "r²SCAN": -6.22, "HSE06": -5.87, "PBEsol": -6.27}], "agreement": {"margin": 0.1, "all methods": {"on_each_member's_sign": {"agree": 3, "disagree": 0}, "on_each_pair's_order": {"agree": 3, "disagree": 0}}, "HSE06 against r²SCAN": {"on_each_member's_sign": {"agree": 3, "disagree": 0}, "on_each_pair's_order": {"agree": 3, "disagree": 0}, "mean_difference": -0.01, "mean_absolute_difference_as_percent_of_the_mean_size": 3.3, "mean_absolute_difference_in_changes_between_members_as_percent_of_their_mean_size": 30.8}, "PBEsol against r²SCAN": {"on_each_member's_sign": {"agree": 3, "disagree": 0}, "on_each_pair's_order": {"agree": 3, "disagree": 0}, "mean_difference": 0.0367, "mean_absolute_difference_as_percent_of_the_mean_size": 1.0, "mean_absolute_difference_in_changes_between_members_as_percent_of_their_mean_size": 7.2}}}, {"quantity": "shift from the substrate's own line, of a surface atom that the species has changed, in eV", "methods_and_checks": ["Plane-wave PAW DFT in VASP 6.6.1, as the difference of total energies with and without a core hole, corrected on a surface for the hole's periodic images. Each functional takes the same structure, which r²SCAN+rVV10 in our DFT code relaxed, mostly from a learned potential's proposal. Each element's binding energies are tied to one measured line, so the functionals' agreement on their size shows little, and it's their changes between members that test them. The runs have a frozen core, and on our test molecules r²SCAN's 2p shifts of Al, Si, P and S were on average 6 to 7% larger than all-electron PySCF's, by up to 0.6 eV, and some metals' were off by as large a share or more. A small shift whose initial- and final-state parts nearly cancel can be off by a larger one. A member with unlike atoms of an element gives the sort that its note names. Unless the quantity names an element, that atom can be of another element from one member to the next, as the one that binds comes first. Outside metals each face has its own zero, its vacuum level, so a change of binding energy between faces includes that of their potentials, and spectra wouldn't show it as it stands. Members can differ in their site and coverage, and their own records have the known errors."], "members": [{"member": "HF", "note": "2p3/2 of surface Zn bonded to 3 O, and to F of the species; its own record has a doubt; its sort is unchecked against measurements. Its polar slab has a field that, by a PBEsol test of one ending, lowers the top's lines against the substrate's own by roughly 0.2 eV, which can be most of a shift.", "r²SCAN": 0.2, "HSE06": 0.27, "PBEsol": 0.15}, {"member": "NF3", "note": "2p3/2 of surface Zn bonded to 3 O, and to F of the species; the mean of 1 at 0.20 and 2 at 0.35 in r²SCAN; its own record has a doubt; its sort is unchecked against measurements. Its polar slab has a field that, by a PBEsol test of one ending, lowers the top's lines against the substrate's own by roughly 0.2 eV, which can be most of a shift.", "r²SCAN": 0.3, "HSE06": 0.36, "PBEsol": 0.24}, {"member": "ClF3", "note": "2p3/2 of surface Zn bonded to 3 O, and to F of the species; its own record has a doubt; its sort is unchecked against measurements. Its polar slab has a field that, by a PBEsol test of one ending, lowers the top's lines against the substrate's own by roughly 0.2 eV, which can be most of a shift.", "r²SCAN": 0.38, "HSE06": 0.46, "PBEsol": 0.3}], "agreement": {"margin": 0.1, "all methods": {"on_each_member's_sign": {"agree": 3, "disagree": 0}, "on_each_pair's_order": {"agree": 1, "disagree": 0, "too_close_to_tell": 2}}, "HSE06 against r²SCAN": {"on_each_member's_sign": {"agree": 3, "disagree": 0}, "on_each_pair's_order": {"agree": 1, "disagree": 0, "too_close_to_tell": 2}, "mean_difference": 0.07, "mean_absolute_difference_as_percent_of_the_mean_size": 23.9, "mean_absolute_difference_in_changes_between_members_as_percent_of_their_mean_size": 11.1}, "PBEsol against r²SCAN": {"on_each_member's_sign": {"agree": 3, "disagree": 0}, "on_each_pair's_order": {"agree": 1, "disagree": 0, "too_close_to_tell": 2}, "mean_difference": -0.0633, "mean_absolute_difference_as_percent_of_the_mean_size": 21.6, "mean_absolute_difference_in_changes_between_members_as_percent_of_their_mean_size": 16.7}}}]}